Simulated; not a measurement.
{"formula": "CuZnP2O7", "space_group": "P-1", "property": "relaxed structure and formation energy", "method": {"name": "r²SCAN", "program": "dft", "known_error": "On oxides and halides in our tests, it missed measured formation enthalpies by 0.07 eV per atom and volumes by 1% on average. Its competing phases and elements may have used any of our builds. Put on one zero, their energies agreed within 0.13 meV per atom in nine of ten, but about one magnetic run in fifty ended in another state."}, "notes": ["A learned potential took the relaxation's first steps, and DFT finished it. No distortion of lower symmetry was looked for, except any that an order of spins or orbitals brings, so the crystal may be unstable against one.", "The hull is built from a list of measured and predicted phases of these elements, in the same method. Most of those were relaxed by a learned potential and then loosely by DFT, which in a few left the potential's cell as it was.", "In our tests the cohesive energies of 22 transition metals missed by 0.4 eV per atom on average, and a compound carries its elements' errors in proportion.", "A label such as P1 counts that element's sites, in the structure's order.", "The formation energy is relative to fcc Cu, hcp Zn, black P (measured enthalpies usually start from red P or else from white P, which lies higher) and O₂ molecules.", "The relaxed crystal is itself among the listed phases, one from the Materials Project.", "Its gap is called direct or indirect in the zone of the magnetic cell, which is twice as large as the crystal's primitive cell and folds its bands.", "r²SCAN can choose the wrong magnetic order, or give one to a crystal that really has none."], "caution": "Some of these results are doubtful; see the notes after them.", "values": {"formation_energy_eV_per_atom": -2.001, "energy_above_hull_meV_per_atom": 0, "cohesive_energy_eV_per_atom": 4.91, "band_gap_eV": 1.72, "gap_is_direct": false, "least_direct_gap_eV": 1.76, "density_g_per_cm3": 4.23, "volume_Å3_per_atom": 10.81, "magnetic_order": "antiferromagnetic", "kind_of_order_is_decided_in_this_method": true, "net_moment_μB_per_formula_unit": 0.0, "dimensions_of_bonding": 3, "is_polar": false, "nearest_neighbours_Å": {"P–O": 1.5, "Cu–O": 1.93, "Zn–O": 2.01}, "neighbours": {"Cu": "5 O (4 at 1.93 to 2.01 and 1 at 2.54 Å) [1 more O at 2.94 Å]", "Zn": "6 O at 2.01 to 2.25 Å [ZnO₆ octahedron, uneven bonds, angles 76 to 112°]", "P1 and P2": "4 O at 1.50 to 1.59 Å", "O1, O3 and O6": "1 P at 1.54 Å, 1 Cu at 1.93 to 2.01 Å and 1 Zn at 2.06 to 2.25 Å", "O2": "1 P at 1.52 Å and 2 Zn at 2.01 and 2.18 Å", "O4": "1 P at 1.50 Å and 1 Cu at 1.94 Å (P–O–Cu 149°)", "O5": "2 P at 1.59 Å (145° apart)", "O7": "1 P at 1.50 Å, 1 Zn at 2.01 Å (P–O–Zn 152°) and 1 Cu at 2.54 Å"}, "shortest_distances_of_other_pairs_Å": {"Cu–Zn": 3.12, "Zn–Zn": 3.31, "Cu–Cu": 3.89}, "lowest_mixture_of_other_formulas": [{"formula": "Cu2P2O7", "space_group": "C2/c", "share_of_atoms": 0.5, "formation_energy_eV_per_atom": -1.811, "structure_is_from": "the Materials Project"}, {"formula": "Zn2P2O7", "space_group": "Pbcm", "share_of_atoms": 0.5, "formation_energy_eV_per_atom": -2.188, "structure_is_from": "the Materials Project"}], "energy_above_that_mixture_meV_per_atom": -2}, "structure": {"cell": {"a": 5.368, "b": 6.313, "c": 7.467, "alpha": 81.36, "beta": 88.49, "gamma": 71.92}, "sites": [["Cu", "2i", 0.2232, 0.3408, 0.3218], ["Zn", "2i", 0.1741, 0.8423, 0.8543], ["P", "2i", 0.2729, 0.3028, 0.8804], ["P", "2i", 0.32, 0.8104, 0.4092], ["O", "2i", 0.1028, 0.5485, 0.8218], ["O", "2i", 0.1039, 0.1495, 0.9264], ["O", "2i", 0.1453, 0.0483, 0.3329], ["O", "2i", 0.1962, 0.6313, 0.3913], ["O", "2i", 0.4151, 0.2274, 0.7004], ["O", "2i", 0.4139, 0.8031, 0.6033], ["O", "2i", 0.4663, 0.2847, 0.0282]], "relaxed_in": "r²SCAN", "before_relaxation": {"source": "a calculated one from the Alexandria database", "space_group": "P-1", "cell": {"a": 5.433, "b": 6.382, "c": 7.648, "alpha": 81.06, "beta": 89.06, "gamma": 71.94}, "sites": [["Cu", "2i", 0.22, 0.3427, 0.3252], ["Zn", "2i", 0.1705, 0.8412, 0.8578], ["P", "2i", 0.2774, 0.3013, 0.881], ["P", "2i", 0.3224, 0.8106, 0.4059], ["O", "2i", 0.1059, 0.5469, 0.8217], ["O", "2i", 0.1082, 0.1489, 0.9266], ["O", "2i", 0.1441, 0.049, 0.3315], ["O", "2i", 0.1959, 0.6339, 0.3892], ["O", "2i", 0.418, 0.2252, 0.705], ["O", "2i", 0.4193, 0.8029, 0.5965], ["O", "2i", 0.4695, 0.2849, 0.0272]]}}, "notes_on_the_results": {"notes": ["Through its 5 O, Cu shares edges with 2 Zn, and corners with 5 P. Through its 6 O, Zn shares edges with 2 Cu and 1 Zn, and corners with 6 P. Through its 4 O, P1 shares corners with 2 Cu, 4 Zn and 1 P (P–O–P 145°). Through its 4 O, P2 shares corners with 3 Cu, 2 Zn and 1 P (P–O–P 145°).", "The Zn₂P₂O₇ in the mixture lies 3 meV per atom below a measured form, which is in space group C2/c (COD 2310787).", "Another structure of this formula, one from the Materials Project in space group P-1 too but with its atoms arranged differently, lies 11 meV per atom above the crystal.", "Not all of this formula's structures in our list were calculated, and another may lie nearer to the crystal in energy than the one that is 11 meV per atom higher.", "Without a U, the gap in r²SCAN of a compound with moments on an open d shell can be several times too narrow."]}, "run_times": {"relaxation_and_ground_state": ["The learned potential PET-MAD, first guess at the structure, which DFT may not use (22 atoms): 21 s on 4 vCPUs (AMD EPYC).", "r²SCAN single point, 23 runs (spin-polarised): from 8 s (44 atoms, 24 k-points, light settings) to 42 s (44 atoms, 84 k-points) on 16 vCPUs (AMD EPYC), summing to 5.5 min.", "r²SCAN single point (22 atoms, 48 k-points, light settings): 12 s on 4 vCPUs (AMD EPYC).", "r²SCAN relaxation (22 atoms, 48 k-points, spin-polarised, 6 steps): 21 s on 16 vCPUs (AMD EPYC).", "r²SCAN single point with band energies, 3 runs (44 atoms, 84 k-points, spin-polarised): from 50 s (bands at 30 k-points) to 81 s (bands at 92 k-points) on 16 vCPUs (AMD EPYC), summing to 3.2 min.", "Together these used 2.5 vCPU-hours."]}}